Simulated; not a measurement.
{"material": "amorphous Y₀.₆Ca₀.₄O₁.₃ on GaN", "family": "amorphous insulators on GaN and silicon carbide", "design": {"channel": "GaN", "host": "Y", "guest": "Ca", "share": 0.4, "nitrogen": 0}, "what": "one periodic stack of amorphous Y₀.₆Ca₀.₄O₁.₃ and GaN(0001), with two interfaces", "formula": "Ca19Ga120Y28H18N120O70", "method": "Quenched from the melt with the learned potential PET-MAD, and partly relaxed in r²SCAN with the channel's inner planes held. The barriers use this stack's line-up, HSE06 edges for the channel, and dielectric-dependent PBE0 edges for the vibrating glass. The channel is two mirrored halves, whose backs are capped with hydrogen and face each other across a gap.", "check_against_measurements": {"summary": "Barriers for holes were compared with 18 photoemission values from three groups, mostly of simple oxides on GaN. A change of insulator within one group's values was 0.63 eV off, against 1.03 eV for predicting no change, but among the metal oxides alone it was hardly better than predicting no change. Barriers for electrons failed the same check (1.6 eV off, no better than no change), and oxynitrides, the interface's own dipole and the other properties are unchecked.", "properties": {"barrier for holes": {"bar": "missed, with an error in a change of 0.63 eV, where 0.5 was allowed and predicting no change gives 1.03", "least_change_taken_as_resolved": "0.65 eV"}}, "failed": {"barrier for electrons": "an error in a change of 1.63 eV, against a bar of 0.50 and 1.60 for predicting no change"}}, "known_limit": "Against 12 measured cases on GaN and SiC, ten of this method's conduction edges were within about 0.8 eV, as often high as low. MgO's was about 3 eV too low, and that of an oxide of Al and Ti 1.5 eV too high. So a change in the barrier for electrons between insulators was no better than predicting none.", "caveats": ["By our own rule, a cell is partly crystallised if its cations' strongest Bragg peak is over half a perfect crystal's. Glassy ones have 0.15 to 0.4 of it, and some lie between.", "The hybrid's gaps of these glasses can miss those of real films by about 2 eV either way. Silica's is 9.9 eV against a measured 8.9 (Afanas'ev and Stesmans, 2000), and MgO's barriers on GaN are 2.3 eV for holes and 0.1 for electrons, against a measured 1.2 and 2.8 (Supardan and colleagues, 2019)."], "quench_ps": 13.8, "partly_crystallised": false, "strongest_bragg_peak_of_the_cations": 0.289, "barriers_ev": {"electrons": 1.696, "holes": 0.508}, "r2scan_gap_at_one_k_point_ev": 2.171, "largest_force_left_ev_angstrom": 0.094, "structure_from_learned_potential": {"lattice_angstrom": [[9.567, 5.524, 0.0], [-9.567, 5.524, 0.0], [0.0, 0.0, 48.677]], "sites_fractional": [["Ga", 0.0125, 0.4978, 0.5796], ["Ga", 0.1619, 0.8254, 0.5778], ["Ga", 0.0077, 0.0019, 0.5781], ["Ga", 0.1644, 0.3243, 0.5773], ["Ga", 0.3404, 0.6736, 0.5777], ["Ga", 0.3472, 0.1648, 0.5779], ["Ga", 0.493, 0.4936, 0.5771], ["Ga", 0.6777, 0.8319, 0.5768], ["Ga", 0.5016, 0.9987, 0.568], ["Ga", 0.6737, 0.3435, 0.579], ["Ga", 0.8337, 0.663, 0.5673], ["Ga", 0.8287, 0.1632, 0.5789], ["N", 0.1709, 0.6657, 0.5638], ["N", 0.3295, 0.9907, 0.5628], ["N", 0.1773, 0.1619, 0.5636], ["N", 0.3292, 0.5, 0.5641], ["N", 0.5113, 0.8348, 0.5625], ["N", 0.5058, 0.3348, 0.5635], ["N", 0.6634, 0.6596, 0.5623], ["N", 0.8397, 0.0027, 0.5641], ["N", 0.6671, 0.1722, 0.5637], ["N", 0.8448, 0.5002, 0.5632], ["N", 0.0009, 0.8327, 0.5624], ["N", 0.9961, 0.3268, 0.5641], ["Ga", 0.1667, 0.666, 0.5238], ["Ga", 0.3304, 0.9992, 0.5224], ["Ga", 0.1682, 0.1663, 0.5237], ["Ga", 0.3319, 0.4995, 0.5238], ["Ga", 0.5008, 0.8309, 0.5221], ["Ga", 0.5006, 0.3334, 0.5236], ["Ga", 0.6638, 0.6655, 0.522], ["Ga", 0.8349, 0.0013, 0.5239], ["Ga", 0.6696, 0.17, 0.5228], ["Ga", 0.8352, 0.4972, 0.5226], ["Ga", 0.0025, 0.836, 0.5222], ["Ga", 0.9997, 0.3326, 0.524], ["N", 0.0, 0.5, 0.5099], ["N", 0.1667, 0.8333, 0.5099], ["N", 0.0, 0.0, 0.5099], ["N", 0.1667, 0.3333, 0.5099], ["N", 0.3333, 0.6667, 0.5099], ["N", 0.3333, 0.1667, 0.5099], ["N", 0.5, 0.5, 0.5099], ["N", 0.6667, 0.8333, 0.5099], ["N", 0.5, 0.0, 0.5099], ["N", 0.6667, 0.3333, 0.5099], ["N", 0.8333, 0.6667, 0.5099], ["N", 0.8333, 0.1667, 0.5099], ["Ga", 0.0, 0.5, 0.4697], ["Ga", 0.1667, 0.8333, 0.4697], ["Ga", 0.0, 0.0, 0.4697], ["Ga", 0.1667, 0.3333, 0.4697], ["Ga", 0.3333, 0.6667, 0.4697], ["Ga", 0.3333, 0.1667, 0.4697], ["Ga", 0.5, 0.5, 0.4697], ["Ga", 0.6667, 0.8333, 0.4697], ["Ga", 0.5, 0.0, 0.4697], ["Ga", 0.6667, 0.3333, 0.4697], ["Ga", 0.8333, 0.6667, 0.4697], ["Ga", 0.8333, 0.1667, 0.4697], ["N", 0.1667, 0.6667, 0.4565], ["N", 0.3333, 1.0, 0.4565], ["N", 0.1667, 0.1667, 0.4565], ["N", 0.3333, 0.5, 0.4565], ["N", 0.5, 0.8333, 0.4565], ["N", 0.5, 0.3333, 0.4565], ["N", 0.6667, 0.6667, 0.4565], ["N", 0.8333, 1.0, 0.4565], ["N", 0.6667, 0.1667, 0.4565], ["N", 0.8333, 0.5, 0.4565], ["N", 0.0, 0.8333, 0.4565], ["N", 1.0, 0.3333, 0.4565], ["Ga", 0.1667, 0.6667, 0.4163], ["Ga", 0.3333, 1.0, 0.4163], ["Ga", 0.1667, 0.1667, 0.4163], ["Ga", 0.3333, 0.5, 0.4163], ["Ga", 0.5, 0.8333, 0.4163], ["Ga", 0.5, 0.3333, 0.4163], ["Ga", 0.6667, 0.6667, 0.4163], ["Ga", 0.8333, 1.0, 0.4163], ["Ga", 0.6667, 0.1667, 0.4163], ["Ga", 0.8333, 0.5, 0.4163], ["Ga", 0.0, 0.8333, 0.4163], ["Ga", 1.0, 0.3333, 0.4163], ["N", 0.0, 0.5, 0.4032], ["N", 0.1667, 0.8333, 0.4032], ["N", 0.0, 0.0, 0.4032], ["N", 0.1667, 0.3333, 0.4032], ["N", 0.3333, 0.6667, 0.4032], ["N", 0.3333, 0.1667, 0.4032], ["N", 0.5, 0.5, 0.4032], ["N", 0.6667, 0.8333, 0.4032], ["N", 0.5, 0.0, 0.4032], ["N", 0.6667, 0.3333, 0.4032], ["N", 0.8333, 0.6667, 0.4032], ["N", 0.8333, 0.1667, 0.4032], ["Ga", 0.0, 0.5, 0.363], ["Ga", 0.1667, 0.8333, 0.363], ["Ga", 0.0, 0.0, 0.363], ["Ga", 0.1667, 0.3333, 0.363], ["Ga", 0.3333, 0.6667, 0.363], ["Ga", 0.3333, 0.1667, 0.363], ["Ga", 0.5, 0.5, 0.363], ["Ga", 0.6667, 0.8333, 0.363], ["Ga", 0.5, 0.0, 0.363], ["Ga", 0.6667, 0.3333, 0.363], ["Ga", 0.8333, 0.6667, 0.363], ["Ga", 0.8333, 0.1667, 0.363], ["N", 0.1667, 0.6667, 0.3498], ["N", 0.3333, 1.0, 0.3498], ["N", 0.1667, 0.1667, 0.3498], ["N", 0.3333, 0.5, 0.3498], ["N", 0.5, 0.8333, 0.3498], ["N", 0.5, 0.3333, 0.3498], ["N", 0.6667, 0.6667, 0.3498], ["N", 0.8333, 1.0, 0.3498], ["N", 0.6667, 0.1667, 0.3498], ["N", 0.8333, 0.5, 0.3498], ["N", 0.0, 0.8333, 0.3498], ["N", 1.0, 0.3333, 0.3498], ["H", 0.3333, 1.0, 0.3289], ["H", 0.1667, 0.1667, 0.3289], ["H", 0.3333, 0.5, 0.3289], ["H", 0.5, 0.8333, 0.3289], ["H", 0.6667, 0.6667, 0.3289], ["H", 0.6667, 0.1667, 0.3289], ["H", 0.8333, 0.5, 0.3289], ["H", 0.0, 0.8333, 0.3289], ["H", 1.0, 0.3333, 0.3289], ["Ga", 0.9952, 0.5052, 0.0002], ["Ga", 0.1691, 0.831, 0.0001], ["Ga", 0.999, 0.9978, 0.9986], ["Ga", 0.1673, 0.3293, 0.9996], ["Ga", 0.3219, 0.6532, 0.0003], ["Ga", 0.3283, 0.1629, 0.9985], ["Ga", 0.503, 0.5053, 0.999], ["Ga", 0.6668, 0.8376, 0.0073], ["Ga", 0.4977, 0.9937, 0.9979], ["Ga", 0.6593, 0.3308, 0.997], ["Ga", 0.836, 0.6677, 0.0088], ["Ga", 0.8371, 0.1786, 0.9952], ["N", 0.1633, 0.6651, 0.0146], ["N", 0.3351, 0.9998, 0.0128], ["N", 0.1626, 0.1613, 0.0133], ["N", 0.3347, 0.4955, 0.0137], ["N", 0.4937, 0.8256, 0.0129], ["N", 0.4962, 0.3341, 0.012], ["N", 0.669, 0.6706, 0.0142], ["N", 0.8338, 0.0064, 0.0119], ["N", 0.6653, 0.1657, 0.0108], ["N", 0.8237, 0.4948, 0.0141], ["N", 0.0027, 0.8341, 0.014], ["N", 0.002, 0.3385, 0.0123], ["Ga", 0.166, 0.6664, 0.0538], ["Ga", 0.3342, 0.0008, 0.0528], ["Ga", 0.1674, 0.1668, 0.053], ["Ga", 0.333, 0.4989, 0.0533], ["Ga", 0.4966, 0.8327, 0.0538], ["Ga", 0.4995, 0.3328, 0.0523], ["Ga", 0.6647, 0.6652, 0.0553], ["Ga", 0.8363, 0.0043, 0.0532], ["Ga", 0.667, 0.1666, 0.0517], ["Ga", 0.832, 0.4963, 0.0544], ["Ga", 0.0034, 0.8362, 0.0543], ["Ga", 0.0006, 0.3338, 0.0524], ["N", 0.0, 0.5, 0.0665], ["N", 0.1667, 0.8333, 0.0665], ["N", 0.0, 0.0, 0.0665], ["N", 0.1667, 0.3333, 0.0665], ["N", 0.3333, 0.6667, 0.0665], ["N", 0.3333, 0.1667, 0.0665], ["N", 0.5, 0.5, 0.0665], ["N", 0.6667, 0.8333, 0.0665], ["N", 0.5, 0.0, 0.0665], ["N", 0.6667, 0.3333, 0.0665], ["N", 0.8333, 0.6667, 0.0665], ["N", 0.8333, 0.1667, 0.0665], ["Ga", 0.0, 0.5, 0.1067], ["Ga", 0.1667, 0.8333, 0.1067], ["Ga", 0.0, 0.0, 0.1067], ["Ga", 0.1667, 0.3333, 0.1067], ["Ga", 0.3333, 0.6667, 0.1067], ["Ga", 0.3333, 0.1667, 0.1067], ["Ga", 0.5, 0.5, 0.1067], ["Ga", 0.6667, 0.8333, 0.1067], ["Ga", 0.5, 0.0, 0.1067], ["Ga", 0.6667, 0.3333, 0.1067], ["Ga", 0.8333, 0.6667, 0.1067], ["Ga", 0.8333, 0.1667, 0.1067], ["N", 0.1667, 0.6667, 0.1199], ["N", 0.3333, 1.0, 0.1199], ["N", 0.1667, 0.1667, 0.1199], ["N", 0.3333, 0.5, 0.1199], ["N", 0.5, 0.8333, 0.1199], ["N", 0.5, 0.3333, 0.1199], ["N", 0.6667, 0.6667, 0.1199], ["N", 0.8333, 1.0, 0.1199], ["N", 0.6667, 0.1667, 0.1199], ["N", 0.8333, 0.5, 0.1199], ["N", 0.0, 0.8333, 0.1199], ["N", 1.0, 0.3333, 0.1199], ["Ga", 0.1667, 0.6667, 0.1601], ["Ga", 0.3333, 1.0, 0.1601], ["Ga", 0.1667, 0.1667, 0.1601], ["Ga", 0.3333, 0.5, 0.1601], ["Ga", 0.5, 0.8333, 0.1601], ["Ga", 0.5, 0.3333, 0.1601], ["Ga", 0.6667, 0.6667, 0.1601], ["Ga", 0.8333, 1.0, 0.1601], ["Ga", 0.6667, 0.1667, 0.1601], ["Ga", 0.8333, 0.5, 0.1601], ["Ga", 0.0, 0.8333, 0.1601], ["Ga", 1.0, 0.3333, 0.1601], ["N", 0.0, 0.5, 0.1732], ["N", 0.1667, 0.8333, 0.1732], ["N", 0.0, 0.0, 0.1732], ["N", 0.1667, 0.3333, 0.1732], ["N", 0.3333, 0.6667, 0.1732], ["N", 0.3333, 0.1667, 0.1732], ["N", 0.5, 0.5, 0.1732], ["N", 0.6667, 0.8333, 0.1732], ["N", 0.5, 0.0, 0.1732], ["N", 0.6667, 0.3333, 0.1732], ["N", 0.8333, 0.6667, 0.1732], ["N", 0.8333, 0.1667, 0.1732], ["Ga", 0.0, 0.5, 0.2134], ["Ga", 0.1667, 0.8333, 0.2134], ["Ga", 0.0, 0.0, 0.2134], ["Ga", 0.1667, 0.3333, 0.2134], ["Ga", 0.3333, 0.6667, 0.2134], ["Ga", 0.3333, 0.1667, 0.2134], ["Ga", 0.5, 0.5, 0.2134], ["Ga", 0.6667, 0.8333, 0.2134], ["Ga", 0.5, 0.0, 0.2134], ["Ga", 0.6667, 0.3333, 0.2134], ["Ga", 0.8333, 0.6667, 0.2134], ["Ga", 0.8333, 0.1667, 0.2134], ["N", 0.1667, 0.6667, 0.2266], ["N", 0.3333, 1.0, 0.2266], ["N", 0.1667, 0.1667, 0.2266], ["N", 0.3333, 0.5, 0.2266], ["N", 0.5, 0.8333, 0.2266], ["N", 0.5, 0.3333, 0.2266], ["N", 0.6667, 0.6667, 0.2266], ["N", 0.8333, 1.0, 0.2266], ["N", 0.6667, 0.1667, 0.2266], ["N", 0.8333, 0.5, 0.2266], ["N", 0.0, 0.8333, 0.2266], ["N", 1.0, 0.3333, 0.2266], ["H", 0.3333, 1.0, 0.2475], ["H", 0.1667, 0.1667, 0.2475], ["H", 0.3333, 0.5, 0.2475], ["H", 0.5, 0.8333, 0.2475], ["H", 0.6667, 0.6667, 0.2475], ["H", 0.6667, 0.1667, 0.2475], ["H", 0.8333, 0.5, 0.2475], ["H", 0.0, 0.8333, 0.2475], ["H", 1.0, 0.3333, 0.2475], ["O", 0.9946, 0.6237, 0.665], ["O", 0.3191, 0.9489, 0.9117], ["Ca", 0.4511, 0.7668, 0.6988], ["O", 0.6955, 0.8161, 0.8444], ["Y", 0.1256, 0.943, 0.9332], ["O", 0.379, 0.7362, 0.6138], ["O", 0.0457, 0.3038, 0.9059], ["Ca", 0.8266, 0.9126, 0.7611], ["O", 0.713, 0.3989, 0.6149], ["O", 0.3995, 0.2567, 0.9071], ["Y", 0.3017, 0.7768, 0.9374], ["O", 0.3097, 0.5726, 0.6641], ["O", 0.6093, 0.1743, 0.9012], ["O", 0.7686, 0.1293, 0.6157], ["Y", 0.0041, 0.6296, 0.8807], ["O", 0.3719, 0.3219, 0.74], ["O", 0.6041, 0.5706, 0.6682], ["Y", 0.1713, 0.344, 0.6508], ["O", 0.3845, 0.8299, 0.8357], ["Ca", 0.2087, 0.0265, 0.6378], ["Ca", 0.0379, 0.0568, 0.6967], ["O", 0.4323, 0.1611, 0.8521], ["O", 0.2743, 0.1451, 0.8036], ["Y", 0.4876, 0.1358, 0.937], ["Y", 0.6228, 0.0901, 0.7624], ["O", 0.8151, 0.2264, 0.7413], ["Ca", 0.3873, 0.0172, 0.8098], ["O", 0.3211, 0.1564, 0.9607], ["O", 0.5215, 0.5516, 0.8016], ["Y", 0.8481, 0.9996, 0.6388], ["O", 0.5356, 0.5514, 0.9622], ["O", 0.1744, 0.3177, 0.962], ["O", 0.3939, 0.0301, 0.7577], ["O", 0.6569, 0.9385, 0.7895], ["Y", 0.737, 0.7459, 0.6995], ["O", 0.6445, 0.3407, 0.9596], ["O", 0.9616, 0.5208, 0.9638], ["Ca", 0.9045, 0.7232, 0.6355], ["O", 0.3479, 0.6737, 0.7823], ["O", 0.6126, 0.2152, 0.7977], ["Y", 0.0447, 0.7175, 0.706], ["O", 0.2701, 0.7885, 0.709], ["O", 0.1247, 0.2628, 0.6121], ["O", 0.914, 0.8709, 0.6679], ["Ca", 0.4772, 0.0038, 0.8715], ["O", 0.1841, 0.3802, 0.7738], ["Ca", 0.4879, 0.3257, 0.8167], ["O", 0.3368, 0.9296, 0.6596], ["O", 0.8253, 0.9573, 0.7163], ["Y", 0.247, 0.1137, 0.7572], ["O", 0.6198, 0.8934, 0.6617], ["Y", 0.0447, 0.9129, 0.8115], ["Y", 0.4029, 0.5168, 0.7632], ["Ca", 0.2657, 0.7809, 0.7559], ["O", 0.0631, 0.0383, 0.9011], ["O", 0.6473, 0.5429, 0.9086], ["O", 0.277, 0.6107, 0.9644], ["Y", 0.3638, 0.3673, 0.9387], ["Y", 0.5863, 0.6819, 0.9229], ["O", 0.5144, 0.6346, 0.7234], ["Ca", 0.2402, 0.1633, 0.8709], ["O", 0.2526, 0.3514, 0.8479], ["O", 0.9533, 0.7462, 0.9129], ["O", 0.9643, 0.7635, 0.8503], ["Y", 0.596, 0.3488, 0.8827], ["O", 0.8521, 0.7721, 0.7917], ["O", 0.5506, 0.9842, 0.7199], ["O", 0.9432, 0.4962, 0.7944], ["O", 0.8729, 0.2133, 0.9588], ["Ca", 0.1616, 0.6472, 0.8155], ["O", 0.1293, 0.8065, 0.615], ["Ca", 0.5241, 0.3499, 0.6402], ["Y", 0.1986, 0.4629, 0.8789], ["Y", 0.5156, 0.6673, 0.6386], ["O", 0.3738, 0.5399, 0.9103], ["O", 0.7369, 0.148, 0.8519], ["O", 0.161, 0.8244, 0.7926], ["Y", 0.1961, 0.6873, 0.6423], ["O", 0.1534, 0.6088, 0.9089], ["Ca", 0.93, 0.0826, 0.9328], ["O", 0.963, 0.1901, 0.6683], ["Ca", 0.8262, 0.2385, 0.8925], ["O", 0.0498, 0.5904, 0.7407], ["Ca", 0.4277, 0.4296, 0.699], ["O", 0.4875, 0.9617, 0.9607], ["O", 0.1705, 0.9779, 0.7171], ["Ca", 0.9087, 0.6383, 0.7672], ["O", 0.4677, 0.4837, 0.6141], ["Y", 0.1307, 0.2448, 0.8099], ["O", 0.6323, 0.1932, 0.6666], ["O", 0.9986, 0.9666, 0.6149], ["Ca", 0.7589, 0.1107, 0.6998], ["Ca", 0.7338, 0.647, 0.8274], ["O", 0.0526, 0.5016, 0.8524], ["O", 0.9233, 0.2335, 0.8038], ["Y", 0.9941, 0.3857, 0.7631], ["Y", 0.5413, 0.0244, 0.6396], ["O", 0.8585, 0.7013, 0.7263], ["Y", 0.89, 0.8749, 0.8793], ["O", 0.7008, 0.8079, 0.6132], ["O", 0.2821, 0.2444, 0.6682], ["Y", 0.5073, 0.7522, 0.8142], ["O", 0.9839, 0.9649, 0.9624], ["O", 0.6912, 0.4374, 0.8424], ["O", 0.8338, 0.4444, 0.9001], ["O", 0.0004, 0.0489, 0.8408], ["Y", 0.8048, 0.3357, 0.8233], ["Y", 0.3806, 0.0099, 0.7041], ["Y", 0.0755, 0.4302, 0.9433], ["O", 0.0389, 0.0534, 0.7769], ["O", 0.402, 0.1461, 0.6132], ["O", 0.0461, 0.4956, 0.6169], ["Y", 0.8069, 0.5362, 0.9364], ["Ca", 0.846, 0.3522, 0.642], ["O", 0.7467, 0.8889, 0.9098], ["Y", 0.801, 0.0335, 0.8268], ["O", 0.1715, 0.822, 0.9631]]}, "structure_after_r2scan": {"lattice_angstrom": [[9.567, 5.524, 0.0], [-9.567, 5.524, 0.0], [0.0, 0.0, 48.677]], "sites_fractional": [["Ga", 0.0124, 0.4996, 0.5798], ["Ga", 0.1612, 0.8277, 0.5779], ["Ga", 0.0061, 0.003, 0.5783], ["Ga", 0.163, 0.3252, 0.5771], ["Ga", 0.3388, 0.6755, 0.5779], ["Ga", 0.347, 0.1661, 0.578], ["Ga", 0.492, 0.4955, 0.5773], ["Ga", 0.6768, 0.8327, 0.5768], ["Ga", 0.5012, 0.9993, 0.5688], ["Ga", 0.6727, 0.3451, 0.5787], ["Ga", 0.833, 0.6633, 0.568], ["Ga", 0.8269, 0.1644, 0.5783], ["N", 0.1699, 0.6676, 0.5638], ["N", 0.3299, 0.9925, 0.5629], ["N", 0.1767, 0.1631, 0.5637], ["N", 0.3279, 0.5014, 0.5641], ["N", 0.5105, 0.8355, 0.5626], ["N", 0.5045, 0.3365, 0.5635], ["N", 0.6631, 0.6606, 0.5625], ["N", 0.8386, 0.0038, 0.564], ["N", 0.6655, 0.1731, 0.5634], ["N", 0.8449, 0.5014, 0.5631], ["N", 0.9996, 0.8339, 0.5626], ["N", 0.9953, 0.3286, 0.564], ["Ga", 0.1665, 0.6661, 0.524], ["Ga", 0.3306, 0.9993, 0.5227], ["Ga", 0.1683, 0.1664, 0.5239], ["Ga", 0.3316, 0.4998, 0.524], ["Ga", 0.5009, 0.8314, 0.5224], ["Ga", 0.5004, 0.3337, 0.5237], ["Ga", 0.6638, 0.6655, 0.5223], ["Ga", 0.8349, 0.0014, 0.5239], ["Ga", 0.669, 0.1698, 0.5229], ["Ga", 0.8354, 0.4977, 0.5228], ["Ga", 0.0021, 0.836, 0.5225], ["Ga", 0.9995, 0.333, 0.5241], ["N", 0.0, 0.5, 0.5099], ["N", 0.1667, 0.8333, 0.5099], ["N", 0.0, 0.0, 0.5099], ["N", 0.1667, 0.3333, 0.5099], ["N", 0.3333, 0.6667, 0.5099], ["N", 0.3333, 0.1667, 0.5099], ["N", 0.5, 0.5, 0.5099], ["N", 0.6667, 0.8333, 0.5099], ["N", 0.5, 0.0, 0.5099], ["N", 0.6667, 0.3333, 0.5099], ["N", 0.8333, 0.6667, 0.5099], ["N", 0.8333, 0.1667, 0.5099], ["Ga", 0.0, 0.5, 0.4697], ["Ga", 0.1667, 0.8333, 0.4697], ["Ga", 0.0, 0.0, 0.4697], ["Ga", 0.1667, 0.3333, 0.4697], ["Ga", 0.3333, 0.6667, 0.4697], ["Ga", 0.3333, 0.1667, 0.4697], ["Ga", 0.5, 0.5, 0.4697], ["Ga", 0.6667, 0.8333, 0.4697], ["Ga", 0.5, 0.0, 0.4697], ["Ga", 0.6667, 0.3333, 0.4697], ["Ga", 0.8333, 0.6667, 0.4697], ["Ga", 0.8333, 0.1667, 0.4697], ["N", 0.1667, 0.6667, 0.4565], ["N", 0.3333, 1.0, 0.4565], ["N", 0.1667, 0.1667, 0.4565], ["N", 0.3333, 0.5, 0.4565], ["N", 0.5, 0.8333, 0.4565], ["N", 0.5, 0.3333, 0.4565], ["N", 0.6667, 0.6667, 0.4565], ["N", 0.8333, 1.0, 0.4565], ["N", 0.6667, 0.1667, 0.4565], ["N", 0.8333, 0.5, 0.4565], ["N", 0.0, 0.8333, 0.4565], ["N", 1.0, 0.3333, 0.4565], ["Ga", 0.1667, 0.6667, 0.4163], ["Ga", 0.3333, 1.0, 0.4163], ["Ga", 0.1667, 0.1667, 0.4163], ["Ga", 0.3333, 0.5, 0.4163], ["Ga", 0.5, 0.8333, 0.4163], ["Ga", 0.5, 0.3333, 0.4163], ["Ga", 0.6667, 0.6667, 0.4163], ["Ga", 0.8333, 1.0, 0.4163], ["Ga", 0.6667, 0.1667, 0.4163], ["Ga", 0.8333, 0.5, 0.4163], ["Ga", 0.0, 0.8333, 0.4163], ["Ga", 1.0, 0.3333, 0.4163], ["N", 0.0, 0.5, 0.4032], ["N", 0.1667, 0.8333, 0.4032], ["N", 0.0, 0.0, 0.4032], ["N", 0.1667, 0.3333, 0.4032], ["N", 0.3333, 0.6667, 0.4032], ["N", 0.3333, 0.1667, 0.4032], ["N", 0.5, 0.5, 0.4032], ["N", 0.6667, 0.8333, 0.4032], ["N", 0.5, 0.0, 0.4032], ["N", 0.6667, 0.3333, 0.4032], ["N", 0.8333, 0.6667, 0.4032], ["N", 0.8333, 0.1667, 0.4032], ["Ga", 0.0, 0.5, 0.363], ["Ga", 0.1667, 0.8333, 0.363], ["Ga", 0.0, 0.0, 0.363], ["Ga", 0.1667, 0.3333, 0.363], ["Ga", 0.3333, 0.6667, 0.363], ["Ga", 0.3333, 0.1667, 0.363], ["Ga", 0.5, 0.5, 0.363], ["Ga", 0.6667, 0.8333, 0.363], ["Ga", 0.5, 0.0, 0.363], ["Ga", 0.6667, 0.3333, 0.363], ["Ga", 0.8333, 0.6667, 0.363], ["Ga", 0.8333, 0.1667, 0.363], ["N", 0.1667, 0.6667, 0.3498], ["N", 0.3333, 1.0, 0.3498], ["N", 0.1667, 0.1667, 0.3498], ["N", 0.3333, 0.5, 0.3498], ["N", 0.5, 0.8333, 0.3498], ["N", 0.5, 0.3333, 0.3498], ["N", 0.6667, 0.6667, 0.3498], ["N", 0.8333, 1.0, 0.3498], ["N", 0.6667, 0.1667, 0.3498], ["N", 0.8333, 0.5, 0.3498], ["N", 0.0, 0.8333, 0.3498], ["N", 1.0, 0.3333, 0.3498], ["H", 0.3333, 1.0, 0.3289], ["H", 0.1667, 0.1667, 0.3289], ["H", 0.3333, 0.5, 0.3289], ["H", 0.5, 0.8333, 0.3289], ["H", 0.6667, 0.6667, 0.3289], ["H", 0.6667, 0.1667, 0.3289], ["H", 0.8333, 0.5, 0.3289], ["H", 0.0, 0.8333, 0.3289], ["H", 1.0, 0.3333, 0.3289], ["Ga", 0.9944, 0.5059, 0.9999], ["Ga", 0.1684, 0.8324, 0.9999], ["Ga", 0.9981, 0.999, 0.9984], ["Ga", 0.1671, 0.3305, 0.9993], ["Ga", 0.3211, 0.6541, 0.0], ["Ga", 0.3275, 0.1641, 0.9986], ["Ga", 0.5023, 0.5069, 0.9994], ["Ga", 0.666, 0.8378, 0.0067], ["Ga", 0.4967, 0.9945, 0.9978], ["Ga", 0.6575, 0.3311, 0.9968], ["Ga", 0.8359, 0.6691, 0.0082], ["Ga", 0.8368, 0.1791, 0.9953], ["N", 0.1622, 0.6661, 0.0144], ["N", 0.3346, 0.001, 0.0128], ["N", 0.1617, 0.1624, 0.0132], ["N", 0.3337, 0.4967, 0.0138], ["N", 0.4932, 0.8266, 0.0128], ["N", 0.4956, 0.3354, 0.0122], ["N", 0.669, 0.6715, 0.0144], ["N", 0.833, 0.0069, 0.0119], ["N", 0.6646, 0.1665, 0.0108], ["N", 0.8231, 0.4957, 0.0138], ["N", 0.0023, 0.8356, 0.0139], ["N", 0.0021, 0.3397, 0.0122], ["Ga", 0.1658, 0.6665, 0.0535], ["Ga", 0.3341, 0.001, 0.0526], ["Ga", 0.1671, 0.1669, 0.0528], ["Ga", 0.3327, 0.4989, 0.0532], ["Ga", 0.4965, 0.8327, 0.0535], ["Ga", 0.4993, 0.3329, 0.0522], ["Ga", 0.6649, 0.6655, 0.0551], ["Ga", 0.8361, 0.0043, 0.053], ["Ga", 0.6668, 0.1667, 0.0515], ["Ga", 0.8318, 0.4964, 0.054], ["Ga", 0.0033, 0.8363, 0.054], ["Ga", 0.0008, 0.3341, 0.0522], ["N", 0.0, 0.5, 0.0665], ["N", 0.1667, 0.8333, 0.0665], ["N", 0.0, 0.0, 0.0665], ["N", 0.1667, 0.3333, 0.0665], ["N", 0.3333, 0.6667, 0.0665], ["N", 0.3333, 0.1667, 0.0665], ["N", 0.5, 0.5, 0.0665], ["N", 0.6667, 0.8333, 0.0665], ["N", 0.5, 0.0, 0.0665], ["N", 0.6667, 0.3333, 0.0665], ["N", 0.8333, 0.6667, 0.0665], ["N", 0.8333, 0.1667, 0.0665], ["Ga", 0.0, 0.5, 0.1067], ["Ga", 0.1667, 0.8333, 0.1067], ["Ga", 0.0, 0.0, 0.1067], ["Ga", 0.1667, 0.3333, 0.1067], ["Ga", 0.3333, 0.6667, 0.1067], ["Ga", 0.3333, 0.1667, 0.1067], ["Ga", 0.5, 0.5, 0.1067], ["Ga", 0.6667, 0.8333, 0.1067], ["Ga", 0.5, 0.0, 0.1067], ["Ga", 0.6667, 0.3333, 0.1067], ["Ga", 0.8333, 0.6667, 0.1067], ["Ga", 0.8333, 0.1667, 0.1067], ["N", 0.1667, 0.6667, 0.1199], ["N", 0.3333, 1.0, 0.1199], ["N", 0.1667, 0.1667, 0.1199], ["N", 0.3333, 0.5, 0.1199], ["N", 0.5, 0.8333, 0.1199], ["N", 0.5, 0.3333, 0.1199], ["N", 0.6667, 0.6667, 0.1199], ["N", 0.8333, 1.0, 0.1199], ["N", 0.6667, 0.1667, 0.1199], ["N", 0.8333, 0.5, 0.1199], ["N", 0.0, 0.8333, 0.1199], ["N", 1.0, 0.3333, 0.1199], ["Ga", 0.1667, 0.6667, 0.1601], ["Ga", 0.3333, 1.0, 0.1601], ["Ga", 0.1667, 0.1667, 0.1601], ["Ga", 0.3333, 0.5, 0.1601], ["Ga", 0.5, 0.8333, 0.1601], ["Ga", 0.5, 0.3333, 0.1601], ["Ga", 0.6667, 0.6667, 0.1601], ["Ga", 0.8333, 1.0, 0.1601], ["Ga", 0.6667, 0.1667, 0.1601], ["Ga", 0.8333, 0.5, 0.1601], ["Ga", 0.0, 0.8333, 0.1601], ["Ga", 1.0, 0.3333, 0.1601], ["N", 0.0, 0.5, 0.1732], ["N", 0.1667, 0.8333, 0.1732], ["N", 0.0, 0.0, 0.1732], ["N", 0.1667, 0.3333, 0.1732], ["N", 0.3333, 0.6667, 0.1732], ["N", 0.3333, 0.1667, 0.1732], ["N", 0.5, 0.5, 0.1732], ["N", 0.6667, 0.8333, 0.1732], ["N", 0.5, 0.0, 0.1732], ["N", 0.6667, 0.3333, 0.1732], ["N", 0.8333, 0.6667, 0.1732], ["N", 0.8333, 0.1667, 0.1732], ["Ga", 0.0, 0.5, 0.2134], ["Ga", 0.1667, 0.8333, 0.2134], ["Ga", 0.0, 0.0, 0.2134], ["Ga", 0.1667, 0.3333, 0.2134], ["Ga", 0.3333, 0.6667, 0.2134], ["Ga", 0.3333, 0.1667, 0.2134], ["Ga", 0.5, 0.5, 0.2134], ["Ga", 0.6667, 0.8333, 0.2134], ["Ga", 0.5, 0.0, 0.2134], ["Ga", 0.6667, 0.3333, 0.2134], ["Ga", 0.8333, 0.6667, 0.2134], ["Ga", 0.8333, 0.1667, 0.2134], ["N", 0.1667, 0.6667, 0.2266], ["N", 0.3333, 1.0, 0.2266], ["N", 0.1667, 0.1667, 0.2266], ["N", 0.3333, 0.5, 0.2266], ["N", 0.5, 0.8333, 0.2266], ["N", 0.5, 0.3333, 0.2266], ["N", 0.6667, 0.6667, 0.2266], ["N", 0.8333, 1.0, 0.2266], ["N", 0.6667, 0.1667, 0.2266], ["N", 0.8333, 0.5, 0.2266], ["N", 0.0, 0.8333, 0.2266], ["N", 1.0, 0.3333, 0.2266], ["H", 0.3333, 1.0, 0.2475], ["H", 0.1667, 0.1667, 0.2475], ["H", 0.3333, 0.5, 0.2475], ["H", 0.5, 0.8333, 0.2475], ["H", 0.6667, 0.6667, 0.2475], ["H", 0.6667, 0.1667, 0.2475], ["H", 0.8333, 0.5, 0.2475], ["H", 0.0, 0.8333, 0.2475], ["H", 1.0, 0.3333, 0.2475], ["O", 0.9965, 0.6474, 0.6654], ["O", 0.3092, 0.9458, 0.9113], ["Ca", 0.4361, 0.7798, 0.6986], ["O", 0.6921, 0.8253, 0.8423], ["Y", 0.1135, 0.9361, 0.9323], ["O", 0.374, 0.7421, 0.6136], ["O", 0.0413, 0.3052, 0.9048], ["Ca", 0.8194, 0.9087, 0.7596], ["O", 0.7104, 0.4045, 0.6143], ["O", 0.389, 0.2527, 0.907], ["Y", 0.2954, 0.7752, 0.937], ["O", 0.3037, 0.5802, 0.6642], ["O", 0.6025, 0.1739, 0.9014], ["O", 0.7612, 0.1313, 0.6148], ["Y", 0.0017, 0.6359, 0.8805], ["O", 0.3592, 0.3367, 0.7383], ["O", 0.5972, 0.5807, 0.668], ["Y", 0.1639, 0.3539, 0.6496], ["O", 0.3881, 0.8469, 0.8351], ["Ca", 0.2058, 0.036, 0.6384], ["Ca", 0.0288, 0.0713, 0.6965], ["O", 0.42, 0.1666, 0.8525], ["O", 0.2697, 0.1669, 0.8022], ["Y", 0.4782, 0.1326, 0.9369], ["Y", 0.6126, 0.0954, 0.7607], ["O", 0.8026, 0.2469, 0.7408], ["Ca", 0.3863, 0.0423, 0.8104], ["O", 0.3196, 0.16, 0.961], ["O", 0.5102, 0.5648, 0.8003], ["Y", 0.8422, 0.0065, 0.6385], ["O", 0.5348, 0.5585, 0.963], ["O", 0.1772, 0.3217, 0.9619], ["O", 0.3838, 0.0458, 0.7545], ["O", 0.6521, 0.9455, 0.7874], ["Y", 0.7223, 0.7628, 0.6984], ["O", 0.6388, 0.3377, 0.9595], ["O", 0.9586, 0.5171, 0.9635], ["Ca", 0.9006, 0.7359, 0.6361], ["O", 0.3322, 0.6824, 0.7817], ["O", 0.6048, 0.2182, 0.7956], ["Y", 0.0314, 0.7342, 0.707], ["O", 0.2555, 0.7994, 0.7108], ["O", 0.1172, 0.2636, 0.6117], ["O", 0.905, 0.8837, 0.6681], ["Ca", 0.4656, 0.0061, 0.8712], ["O", 0.1704, 0.3843, 0.7729], ["Ca", 0.4516, 0.3495, 0.8217], ["O", 0.3321, 0.9366, 0.6604], ["O", 0.8176, 0.9749, 0.7159], ["Y", 0.2387, 0.132, 0.757], ["O", 0.6132, 0.8967, 0.6612], ["Y", 0.032, 0.9145, 0.8103], ["Y", 0.3883, 0.5287, 0.7622], ["Ca", 0.2431, 0.7915, 0.7575], ["O", 0.0521, 0.034, 0.9005], ["O", 0.6311, 0.529, 0.9108], ["O", 0.2742, 0.6124, 0.9644], ["Y", 0.3679, 0.3711, 0.9387], ["Y", 0.5847, 0.6819, 0.9231], ["O", 0.503, 0.6489, 0.7226], ["Ca", 0.2283, 0.1644, 0.8717], ["O", 0.2556, 0.3569, 0.847], ["O", 0.9432, 0.7397, 0.9138], ["O", 0.9532, 0.7668, 0.8499], ["Y", 0.5864, 0.3469, 0.8826], ["O", 0.8459, 0.7655, 0.7895], ["O", 0.5439, 0.9989, 0.7179], ["O", 0.9262, 0.5071, 0.795], ["O", 0.8725, 0.2128, 0.9589], ["Ca", 0.1556, 0.6636, 0.8157], ["O", 0.1275, 0.8139, 0.6148], ["Ca", 0.5244, 0.359, 0.6405], ["Y", 0.1979, 0.4697, 0.8788], ["Y", 0.5096, 0.6744, 0.6385], ["O", 0.3708, 0.545, 0.9108], ["O", 0.7254, 0.1562, 0.8508], ["O", 0.1761, 0.8559, 0.796], ["Y", 0.1902, 0.6965, 0.643], ["O", 0.1454, 0.6071, 0.9095], ["Ca", 0.9226, 0.0806, 0.9321], ["O", 0.954, 0.2042, 0.6666], ["Ca", 0.819, 0.2396, 0.8915], ["O", 0.0257, 0.6017, 0.7417], ["Ca", 0.4153, 0.445, 0.6978], ["O", 0.4816, 0.9614, 0.9607], ["O", 0.1538, 0.9883, 0.7174], ["Ca", 0.8446, 0.601, 0.7637], ["O", 0.4641, 0.4893, 0.6141], ["Y", 0.1174, 0.25, 0.8093], ["O", 0.6333, 0.2063, 0.6649], ["O", 0.995, 0.9712, 0.6152], ["Ca", 0.7542, 0.1302, 0.6996], ["Ca", 0.7266, 0.6528, 0.8259], ["O", 0.0706, 0.5254, 0.8529], ["O", 0.9127, 0.2467, 0.8033], ["Y", 0.9815, 0.3965, 0.7642], ["Y", 0.5334, 0.031, 0.6402], ["O", 0.8377, 0.7128, 0.7256], ["Y", 0.8798, 0.8831, 0.8765], ["O", 0.6985, 0.8105, 0.6133], ["O", 0.2721, 0.2527, 0.6674], ["Y", 0.5, 0.7643, 0.8127], ["O", 0.9769, 0.964, 0.9621], ["O", 0.6692, 0.4417, 0.842], ["O", 0.8272, 0.4452, 0.8978], ["O", 0.9894, 0.0554, 0.84], ["Y", 0.7799, 0.3386, 0.8218], ["Y", 0.3663, 0.0205, 0.706], ["Y", 0.0748, 0.4291, 0.9428], ["O", 0.0249, 0.0581, 0.7774], ["O", 0.4007, 0.1497, 0.6136], ["O", 0.0455, 0.4998, 0.6173], ["Y", 0.8032, 0.5299, 0.9356], ["Ca", 0.8407, 0.3488, 0.6409], ["O", 0.7395, 0.8878, 0.9089], ["Y", 0.7906, 0.0439, 0.825], ["O", 0.1671, 0.8234, 0.9629]]}, "definitions": "The barrier for holes is the channel's valence edge less the insulator's, and that for electrons is the insulator's conduction edge less the channel's. By our own rule, the glass's valence edge passes over one filled level for every 20 anions, which in oxides usually puts it 0.2 to 0.7 eV under the highest, and with nitrogen can put it further. Its conduction edge passes over up to as many empty levels that are spread over fewer than ten atoms.", "run_times": ["r²SCAN and HSE06 on the channel's crystal (4 atoms): 11 s on 16 vCPUs (Intel Xeon).", "melt, quench and vibrations of the glass with PET-MAD, 6 runs (99 atoms): 1,922 to 2,424 s each on 4 vCPUs (AMD EPYC).", "r²SCAN relaxation of the glass in the DFT code, 6 runs (99 atoms): 143 to 501 s each on 16 vCPUs (AMD EPYC).", "levels of the glass in the DFT code, once with HSE06 and twice with dielectric-dependent PBE0, 6 runs (99 atoms): 235 to 423 s each on 16 vCPUs (AMD EPYC, Intel Xeon).", "melt and quench of the insulator on the channel with PET-MAD, 10 runs (285 atoms): 767 to 13,696 s each on 16 vCPUs (AMD EPYC, Intel Xeon).", "r²SCAN relaxation of the stack in the DFT code, 10 runs (375 atoms): 377 to 1,070 s each on 16 vCPUs (AMD EPYC, Intel Xeon)."]}